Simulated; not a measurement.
{"formula": "CsKRhCl6", "space_group": "P312", "property": "band gap", "method": {"name": "HSE06, without phonons or spin–orbit coupling", "program": "dft", "known_error": "In our one test on a magnet of a 4d or 5d metal HSE06's gap was about 2 eV wider than the measured one, and in 44 magnetic insulators of 3d metals it missed by 0.7 eV on average."}, "notes": ["Whether the gap is direct is judged in the zone of the magnetic cell, which is twice as large as the crystal's primitive cell and folds its bands.", "An atomic sphere holds only a third to three quarters of a 4d or 5d ion's spin.", "The remaining notes are on the crystal's structure and ground state.", "r²SCAN+rVV10 can choose the wrong magnetic order, or give one to a crystal that really has none."], "caution": "The crystal's structure or ground state is in some doubt; see the notes after the results.", "structure": {"cell": {"a": 7.4, "c": 6.505}, "sites": [["Cs", "1a", 0, 0, 0], ["K", "1d", "1/3", "2/3", 0.5], ["Rh", "1f", "2/3", "1/3", 0.5], ["Cl", "6l", 0.4121, 0.0754, 0.7068]], "relaxed_in": "r²SCAN+rVV10", "starting_structure": "a calculated one from the Alexandria database"}, "values": {"band_gap_eV": 1.59, "gap_type": "direct", "least_direct_gap_eV": 1.59, "sizes_of_the_largest_moments_within_atomic_spheres_μB": {"Rh": 0.68}}, "ground_state": {"method": "r²SCAN+rVV10", "program": "dft", "energy_above_hull_meV_per_atom": 130, "band_gap_eV": 0.32, "magnetic_order": "antiferromagnetic"}, "notes_on_the_results": {"notes": ["The remaining notes are on the crystal's structure and ground state.", "The ground state leaves out spin–orbit coupling, which is strong on Rh, and can change or remove the moments, and with them the order and any gap."]}, "run_times": {"this_property": ["HSE06 single point with band energies (18 atoms, 18 k-points, bands at 4 k-points, spin-polarised): 47 s on 32 vCPUs (AMD EPYC)."]}}